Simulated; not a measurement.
{"material": "amorphous LaTaO₄ on GaSb", "family": "amorphous insulators on silicon, germanium and other cubic channels", "design": {"channel": "GaSb", "host": "La", "guest": "Ta", "share": 0.5, "nitrogen": 0}, "what": "one cell of amorphous LaTaO₄", "formula": "La16Ta16O64", "method": "Quenched from the melt with the learned potential PET-MAD, which also gave the vibrations, and relaxed with its cell in r²SCAN (our DFT code). The gap with vibrations is from one snapshot, so its difference from the gap at rest is noisy. A gap is at Γ. It passes over one filled level for every 20 anions, and up to as many empty ones that are spread over fewer than ten atoms. The optical permittivity is from r²SCAN in VASP.", "check_against_measurements": {"summary": "This method failed its check, against internal photoemission from one group on 12 channels and photoemission from seven groups on silicon. Between channels, a change in the insulator's conduction edge over the channel's valence edge was 0.68 eV off (root mean square), where 0.5 was allowed and predicting no change gives 0.70. A change of insulator was 0.69 eV off for electrons, against 0.64, and 0.87 for holes, against 0.92. Without silica, both were about twice as far off as predicting no change. Against internal photoemission, the conduction edges of insulators other than silica lay 0.5 eV too low on silicon, on average, and 0.5 eV too high on germanium. Barriers for holes were 0.7 eV too high on average, and Al₂O₃'s and HfO₂'s on silicon 0.9 to 2.3 eV too high. Nine of the alloy channels weren't compared, SiGe among them. The channel's gap, which the barrier for electrons subtracts, is unchecked, as are the density, the permittivity and the bonds.", "properties": {}}, "caveats": ["By our own rule, a cell is partly crystallised if its cations' strongest Bragg peak is over half a perfect crystal's. Glassy ones have 0.15 to 0.4 of it, and some lie between.", "The hybrid's gaps of these glasses can miss those of real films by about 2 eV either way. Silica's is 9.9 eV against a measured 8.9 (Afanas'ev and Stesmans, 2000)."], "quench_ps": 13.8, "partly_crystallised": false, "density_g_cm3": 7.252, "optical_permittivity_zz": 4.152, "gap_ev": {"r2scan": 4.218, "hse06": 5.319, "dielectric_dependent_pbe0": 6.003, "dielectric_dependent_pbe0_with_vibrations": 5.765}, "cations": {"La": {"anions_around": 7.875, "median_bond_angstrom": 2.513}, "Ta": {"anions_around": 6.0, "median_bond_angstrom": 1.987}}, "largest_force_left_ev_angstrom": 0.031, "structure_from_learned_potential": {"lattice_angstrom": [[11.319, 0.0, 0.0], [0.0, 11.319, 0.0], [0.0, 0.0, 11.319]], "sites_fractional": [["La", 0.2836, 0.4887, 0.286], ["O", 0.2891, 0.5117, 0.7824], ["La", 0.9317, 0.7264, 0.863], ["O", 0.7483, 0.7517, 0.4088], ["O", 0.8621, 0.2075, 0.1405], ["O", 0.3276, 0.3123, 0.3924], ["La", 0.1258, 0.8188, 0.309], ["La", 0.4882, 0.6001, 0.7158], ["Ta", 0.403, 0.9922, 0.5765], ["La", 0.9734, 0.3879, 0.4762], ["Ta", 0.9438, 0.5788, 0.1755], ["Ta", 0.7937, 0.3594, 0.1988], ["Ta", 0.9582, 0.0522, 0.4824], ["O", 0.8394, 0.756, 0.6738], ["O", 0.8472, 0.5513, 0.8208], ["O", 0.9484, 0.702, 0.2885], ["O", 0.8829, 0.1774, 0.4096], ["O", 0.8657, 0.9802, 0.0627], ["La", 0.1961, 0.6213, 0.5666], ["O", 0.1471, 0.4804, 0.4279], ["O", 0.2769, 0.6864, 0.3679], ["O", 0.8684, 0.5699, 0.4977], ["O", 0.6631, 0.5183, 0.6258], ["O", 0.1091, 0.5412, 0.1549], ["O", 0.9034, 0.6913, 0.0583], ["O", 0.4561, 0.9173, 0.0589], ["La", 0.6614, 0.5572, 0.4162], ["O", 0.3211, 0.1291, 0.5397], ["O", 0.5255, 0.2779, 0.5639], ["Ta", 0.1577, 0.4075, 0.7811], ["O", 0.0354, 0.2672, 0.812], ["O", 0.9097, 0.9642, 0.3022], ["O", 0.1055, 0.012, 0.4205], ["O", 0.5653, 0.0066, 0.5665], ["O", 0.7687, 0.1303, 0.6231], ["La", 0.6593, 0.1713, 0.4466], ["O", 0.2563, 0.3075, 0.1678], ["O", 0.117, 0.4684, 0.9298], ["O", 0.7153, 0.3499, 0.3498], ["O", 0.3446, 0.8164, 0.9227], ["Ta", 0.3699, 0.3209, 0.55], ["O", 0.2214, 0.7662, 0.1112], ["O", 0.511, 0.6994, 0.4846], ["O", 0.481, 0.6241, 0.2601], ["La", 0.756, 0.8315, 0.2062], ["O", 0.3302, 0.9166, 0.2474], ["O", 0.115, 0.9184, 0.7058], ["La", 0.2698, 0.6057, 0.9806], ["O", 0.3804, 0.4849, 0.554], ["O", 0.9467, 0.4184, 0.2748], ["Ta", 0.8772, 0.2001, 0.7348], ["O", 0.6682, 0.3417, 0.0956], ["O", 0.5077, 0.1668, 0.0646], ["O", 0.6516, 0.7555, 0.0307], ["O", 0.3171, 0.0892, 0.1179], ["O", 0.6257, 0.9637, 0.8953], ["O", 0.6602, 0.0326, 0.1826], ["La", 0.6042, 0.534, 0.0441], ["O", 0.8629, 0.9267, 0.5286], ["O", 0.3175, 0.7427, 0.6856], ["O", 0.0689, 0.1797, 0.216], ["O", 0.1057, 0.9618, 0.1474], ["Ta", 0.3651, 0.2615, 0.0485], ["O", 0.5482, 0.8697, 0.283], ["Ta", 0.8809, 0.7349, 0.5123], ["Ta", 0.5359, 0.8192, 0.9299], ["Ta", 0.2753, 0.9167, 0.0648], ["O", 0.7732, 0.2863, 0.8402], ["La", 0.7117, 0.1323, 0.9963], ["O", 0.3524, 0.8804, 0.4731], ["O", 0.0706, 0.482, 0.6675], ["La", 0.1749, 0.1128, 0.7603], ["O", 0.6107, 0.4657, 0.8449], ["La", 0.0576, 0.3281, 0.0692], ["La", 0.7154, 0.9374, 0.7029], ["O", 0.8463, 0.3508, 0.6406], ["O", 0.4162, 0.421, 0.0488], ["Ta", 0.4944, 0.022, 0.1963], ["O", 0.1335, 0.7158, 0.8508], ["O", 0.3499, 0.9767, 0.7324], ["O", 0.0097, 0.1442, 0.6164], ["O", 0.4722, 0.1149, 0.3305], ["O", 0.8585, 0.0617, 0.8239], ["O", 0.2641, 0.2547, 0.9189], ["Ta", 0.9651, 0.0507, 0.1746], ["O", 0.2517, 0.2982, 0.6759], ["O", 0.047, 0.7539, 0.5006], ["O", 0.7584, 0.5464, 0.2176], ["Ta", 0.7476, 0.4456, 0.7522], ["Ta", 0.2315, 0.8392, 0.7889], ["La", 0.2466, 0.1311, 0.3138], ["O", 0.5719, 0.7857, 0.7679], ["O", 0.4745, 0.6458, 0.9307], ["O", 0.888, 0.4432, 0.0668], ["O", 0.1931, 0.9729, 0.9237], ["Ta", 0.4361, 0.7588, 0.3535]]}, "structure_after_r2scan": {"lattice_angstrom": [[11.181, 0.076, -0.14], [0.076, 11.506, 0.003], [-0.14, 0.003, 10.933]], "sites_fractional": [["La", 0.3026, 0.4855, 0.2907], ["O", 0.2802, 0.5289, 0.7763], ["La", 0.9305, 0.5963, 0.8437], ["O", 0.7511, 0.7479, 0.4096], ["O", 0.8701, 0.2216, 0.138], ["O", 0.3833, 0.3081, 0.3865], ["La", 0.1248, 0.8285, 0.3121], ["La", 0.481, 0.6258, 0.6949], ["Ta", 0.4229, 0.0041, 0.5687], ["La", 0.9717, 0.3688, 0.4693], ["Ta", 0.9623, 0.5809, 0.1665], ["Ta", 0.7936, 0.3749, 0.1853], ["Ta", 0.9608, 0.0349, 0.5041], ["O", 0.8445, 0.7205, 0.6852], ["O", 0.743, 0.5104, 0.8402], ["O", 0.9455, 0.7047, 0.2763], ["O", 0.8833, 0.1409, 0.3868], ["O", 0.8595, 0.9981, 0.1014], ["La", 0.1894, 0.6023, 0.5655], ["O", 0.1578, 0.4467, 0.4333], ["O", 0.2761, 0.6866, 0.3696], ["O", 0.8743, 0.5581, 0.4901], ["O", 0.6443, 0.5168, 0.6069], ["O", 0.1296, 0.5607, 0.1608], ["O", 0.9153, 0.6772, 0.0333], ["O", 0.4498, 0.9326, 0.0541], ["La", 0.6606, 0.5611, 0.4018], ["O", 0.3339, 0.1477, 0.5531], ["O", 0.5569, 0.2887, 0.5917], ["Ta", 0.1723, 0.4086, 0.7902], ["O", 0.031, 0.269, 0.8213], ["O", 0.9276, 0.9419, 0.3272], ["O", 0.115, 0.0158, 0.4405], ["O", 0.5878, 0.0124, 0.5876], ["O", 0.8089, 0.1027, 0.6075], ["La", 0.6707, 0.1635, 0.4417], ["O", 0.2545, 0.3073, 0.1735], ["O", 0.1159, 0.4767, 0.9357], ["O", 0.729, 0.3462, 0.3431], ["O", 0.3321, 0.8286, 0.9162], ["Ta", 0.3965, 0.3263, 0.554], ["O", 0.1958, 0.7938, 0.1006], ["O", 0.5172, 0.7043, 0.4805], ["O", 0.4749, 0.6266, 0.252], ["La", 0.7683, 0.8338, 0.2036], ["O", 0.3314, 0.9097, 0.2496], ["O", 0.1063, 0.9464, 0.6842], ["La", 0.2581, 0.6332, 0.9794], ["O", 0.3902, 0.4887, 0.5382], ["O", 0.9515, 0.4313, 0.2652], ["Ta", 0.8829, 0.2039, 0.7367], ["O", 0.6725, 0.3463, 0.0714], ["O", 0.5098, 0.1737, 0.0822], ["O", 0.6414, 0.7545, 0.0358], ["O", 0.3215, 0.0959, 0.1322], ["O", 0.6335, 0.962, 0.91], ["O", 0.6591, 0.0537, 0.2237], ["La", 0.6026, 0.5353, 0.015], ["O", 0.8815, 0.9008, 0.5526], ["O", 0.2973, 0.7518, 0.6699], ["O", 0.0626, 0.2066, 0.259], ["O", 0.1059, 0.0015, 0.1689], ["Ta", 0.3702, 0.2711, 0.0567], ["O", 0.5532, 0.8629, 0.2687], ["Ta", 0.8845, 0.7197, 0.5177], ["Ta", 0.5304, 0.8271, 0.9297], ["Ta", 0.267, 0.9353, 0.061], ["O", 0.7391, 0.2611, 0.8231], ["La", 0.7134, 0.1341, 0.0026], ["O", 0.3698, 0.885, 0.4747], ["O", 0.057, 0.4757, 0.6844], ["La", 0.1924, 0.1254, 0.7404], ["O", 0.5276, 0.4261, 0.8034], ["La", 0.0594, 0.3127, 0.0664], ["La", 0.7429, 0.9255, 0.7224], ["O", 0.8227, 0.3369, 0.6315], ["O", 0.4183, 0.426, 0.0686], ["Ta", 0.4944, 0.0195, 0.2098], ["O", 0.1171, 0.729, 0.8331], ["O", 0.3524, 0.9768, 0.7202], ["O", 0.0182, 0.1714, 0.6055], ["O", 0.4691, 0.0816, 0.3683], ["O", 0.8637, 0.073, 0.8371], ["O", 0.2651, 0.273, 0.9171], ["Ta", 0.9571, 0.0722, 0.2202], ["O", 0.264, 0.3185, 0.6707], ["O", 0.0515, 0.7398, 0.5018], ["O", 0.751, 0.5442, 0.1959], ["Ta", 0.6738, 0.4028, 0.7304], ["Ta", 0.2125, 0.8498, 0.7733], ["La", 0.2448, 0.1396, 0.3282], ["O", 0.5735, 0.7986, 0.7639], ["O", 0.4653, 0.6568, 0.9171], ["O", 0.9045, 0.4463, 0.0469], ["O", 0.1897, 0.9952, 0.9157], ["Ta", 0.4322, 0.7625, 0.3465]]}, "run_times": ["r²SCAN and HSE06 on the channel's crystal in our DFT code (8 atoms): 64 s on 16 vCPUs (AMD EPYC).", "melt, quench and vibrations of the glass with PET-MAD, 6 runs (96 atoms): 707 to 2,110 s each on 4 vCPUs (AMD EPYC, Intel Xeon).", "r²SCAN relaxation of the glass in our DFT code, 6 runs (96 atoms): 249 to 568 s each on 16 vCPUs (AMD EPYC).", "levels of the glass in our DFT code, once with HSE06 and twice with dielectric-dependent PBE0, 6 runs (96 atoms): 239 to 573 s each on 16 vCPUs (AMD EPYC, Intel Xeon).", "melt and quench of the insulator on the channel with PET-MAD, 10 runs (244 atoms): 718 to 1,543 s each on 16 vCPUs (AMD EPYC, Intel Xeon).", "r²SCAN relaxation of the stack in our DFT code, 10 runs (244 atoms): 389 to 604 s each on 16 vCPUs (AMD EPYC, Intel Xeon)."]}